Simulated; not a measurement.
{"formula": "TiAuAl", "space_group": "P6_3/mmc", "property": "a calculation that gave no result", "of": {"calculation": "magnetocrystalline anisotropy", "settings": {"functional": "r2SCAN", "self-consistent": false}}, "method": {"name": "magnetocrystalline anisotropy, for the crystal as relaxed in r²SCAN", "program": "dft"}, "notes": ["The remaining notes are on the crystal's structure and ground state.", "r²SCAN can give a metal moments that are too large, or that the real one lacks, and can choose the wrong order."], "caution": "The crystal's structure or ground state is in some doubt; see the notes after the results.", "structure": {"cell": {"a": 4.406, "c": 5.844}, "sites": [["Ti", "2a", 0, 0, 0], ["Au", "2c", "1/3", "2/3", 0.25], ["Al", "2d", "1/3", "2/3", 0.75]], "relaxed_in": "r²SCAN", "starting_structure": "a calculated one from the Materials Project"}, "ground_state": {"method": "r²SCAN", "program": "dft", "energy_above_hull_meV_per_atom": 0, "magnetic_order": "antiferromagnetic"}, "notes_on_the_results": {"notes": ["The anisotropy is not settled, since the spins' response to spin–orbit coupling comes out unstable. An unstable response may be the method's fault, or the calculated collinear order may be no minimum.", "The remaining notes are on the crystal's structure and ground state.", "A non-collinear magnetic order, of which none was calculated, is likely to be lower.", "In its magnetic order, a distortion strains the crystal by up to 0.2%, which is averaged out in the structure that is given."]}, "run_times": {"this_calculation": ["r²SCAN single point with force-theorem magnetic anisotropy, stopped by an error, 3 runs (12 atoms, 250 k-points, spin-polarised): 49 to 99 s each on 16 vCPUs, summing to 3.4 min."]}}